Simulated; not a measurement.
{"formula": "TaNb2In", "space_group": "P4/mmm", "property": "orbital make-up of the electronic states", "method": {"name": "r²SCAN, with Löwdin's projections of the states", "program": "our DFT code", "known_error": "In our tests on 61 crystals, our DFT code and VASP agreed within 0.05 eV on a centre and 1 point on a share nine times in ten, but another choice of orbitals often changes a share by 10 to 60% of itself, and typically moves a centre by 0.1 eV, or by 0.3 for an early metal's d and 0.7 for a metal's p."}, "notes": ["Our DFT code projects the states on free atoms' orbitals, made orthogonal by Löwdin's method, and our own script averages over energy, so counts and shares are approximate.", "A shell's centre is the mean energy of the middle 80% of its filled states, over all its element's atoms, and its marks are the means around their 10% and 90% points. Its count includes its share of the bonds, so a formally empty shell has one too.", "Energies are from the Fermi level, and states are counted down to −17 eV. A shell may have gaps between its marks, so its centre is a mean and needn't be a level. Weight in a distant band can pull a mark far out, and the centre too.", "Densities of states are of both spins, and are converged to about 5%, except beside narrow peaks and in dips. Those at the Fermi level are averaged over about 0.1 eV, so beside a steep edge they take in its tail.", "The rest of the states lies in shells that aren't named, such as most elements' outer s, or in no orbital, as between the atoms. Most metals' empty p shells aren't projected on, so their neighbours' counts and shares take in part of that weight.", "These states are calculated without spin–orbit coupling, which would split In 5p and Ta 5d."], "caution": "The crystal's structure or ground state is in some doubt; see the notes after the results.", "values": {"filled_shells": {"Ta 5d": {"electrons_per_atom": 3.9, "centre_eV": -1.72, "lower_mark_eV": -3.7, "upper_mark_eV": -0.5}, "Nb 4d": {"electrons_per_atom": 4.3, "centre_eV": -1.9, "lower_mark_eV": -4.3, "upper_mark_eV": -0.5}, "In 5s": {"electrons_per_atom": 1.0, "centre_eV": -6.64, "lower_mark_eV": -7.9, "upper_mark_eV": -4.2}, "In 5p": {"electrons_per_atom": 2.4, "centre_eV": -2.7, "lower_mark_eV": -5.1, "upper_mark_eV": -0.6}}, "states_at_the_fermi_level_per_eV_per_atom": 0.51, "mean_states_per_eV_per_atom_in_ranges_from_the_fermi_level": {"−1.5 to 0 eV": 1.08, "−0.3 to 0 eV": 0.56, "0 to 0.3 eV": 0.66, "0 to 1.5 eV": 0.68}, "shares_at_the_fermi_level_percent": {"Nb 4d": 66, "Ta 5d": 20, "In 5p": 5, "the rest": 9}, "states_at_the_fermi_level_per_eV_per_atom_of_its_element": {"Ta 5d": 0.4, "Nb 4d": 0.66, "In 5s": 0.007, "In 5p": 0.11}}, "structure": {"cell": {"a": 4.542, "c": 3.61}, "sites": [["Ta", "1a", 0, 0, 0], ["Nb", "2e", 0, 0.5, 0.5], ["In", "1c", 0.5, 0.5, 0]], "relaxed_in": "r²SCAN", "starting_structure": "a calculated one from the Alexandria database"}, "ground_state": {"method": "r²SCAN", "program": "our DFT code", "energy_above_hull_meV_per_atom": 38, "magnetic_order": "none"}, "notes_on_the_results": {"notes": ["Within 1.5 eV of the Fermi level the density of states, per eV and atom and averaged over about 0.1 eV, is highest (1.58) at −1.30 eV. It stays above half of that from −1.93 to −0.28 eV, which reaches beyond those 1.5 eV. Within 1.5 eV of the Fermi level it is lowest (0.49) at −0.05 eV.", "The remaining notes are on the crystal's structure and ground state.", "Another structure of this formula, one from Alexandria in space group P4/mmm too but with its atoms arranged differently, lies 33 meV per atom below the crystal."]}, "run_times": {"this_property": ["Our DFT code, r²SCAN single point with density of states (4 atoms, 640 k-points, 4,050-point k-mesh for the density of states): 34 s on 4 vCPUs (Intel Xeon)."]}}